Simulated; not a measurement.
{"formula": "Cu13Ga2", "space_group": "P-1", "property": "plasma frequency and Fermi velocity", "method": {"name": "r²SCAN", "program": "The DFT code and BoltzTraP2 26.3.1", "known_error": "In our tests on 28 metals, its plasma frequencies missed the measured ones by 13% in the median and were mostly too high, most of all in the magnets Fe and FeSn, at 1.7 and 2.6 times the measured."}, "notes": ["The sums over the Fermi surface are at 300 K, without spin–orbit coupling. The plasma frequency is Drude's, unscreened. All electrons are taken to have one mean free path λ, which isn't calculated. Correlations that make electrons heavier are left out."], "caution": "Some of these results are doubtful; see the notes after them.", "structure": {"cell": {"a": 4.426, "b": 6.281, "c": 6.784, "alpha": 108.59, "beta": 96.23, "gamma": 89.6}, "sites": [["Cu", "1a", 0, 0, 0], ["Cu", "2i", 0.1366, 0.2668, 0.801], ["Cu", "2i", 0.2013, 0.4033, 0.195], ["Cu", "2i", 0.2701, 0.5327, 0.6028], ["Cu", "2i", 0.3342, 0.6661, 0.0011], ["Cu", "2i", 0.3943, 0.7987, 0.4], ["Cu", "2i", 0.4664, 0.9338, 0.8039], ["Ga", "2i", 0.073, 0.1417, 0.3947]], "relaxed_in": "r²SCAN", "starting_structure": "a calculated one from the Alexandria database"}, "values": {"plasma_frequency_eV": 7.33, "rms_fermi_velocity_1e5_m_per_s": 9.33, "resistivity_times_mean_free_path_1e-16_ohm_m2": 8.86, "lowest_plasma_frequency_eV": 7.03, "highest_plasma_frequency_eV": 7.73, "resistivity_times_mean_free_path_along_best_axis_1e-16_ohm_m2": 7.95, "resistivity_times_mean_free_path_along_worst_axis_1e-16_ohm_m2": 9.56}, "ground_state": {"method": "r²SCAN", "program": "dft", "energy_above_hull_meV_per_atom": 13, "magnetic_order": "none"}, "notes_on_the_results": {"notes": ["The plasma frequency is 7.73 eV at 21° from the normal to the bc plane, 7.21 at 14° from the normal to the ab plane and 7.03 at 20° from [1−10], with a root mean square of 7.33. On their own k-mesh, these sums have 0.28 states per eV and atom at the Fermi level.", "The resistivity times λ is 7.95 × 10⁻¹⁶ Ω m² at 22° from a, 9.25 at 16° from c and 9.56 at 21° from the normal to the ac plane, with a harmonic mean of 8.86.", "A check of the slopes at some points suggests that the interpolation makes the plasma frequency about 3% too low."]}, "run_times": {"this_property": ["r²SCAN single point with band energies, 43 runs (15 atoms, 250 k-points): from 35 s (bands at 320 k-points) to 1.8 min (bands at 542 k-points) on 16 vCPUs, summing to 43 min.", "BoltzTraP2, band interpolation and Boltzmann transport, 3 runs (15 atoms): from 11 s (9 bands, 220 irreducible k-points) to 17 s (10 bands, 1,634 irreducible k-points) on 4 vCPUs (AMD EPYC), summing to 43 s.", "BoltzTraP2, band interpolation and Boltzmann transport, 2 runs (15 atoms, 10 bands): 51 s (4,873 irreducible k-points) and 9.9 min (13,400 irreducible k-points) on 32 vCPUs.", "Together these used 17 vCPU-hours."]}}